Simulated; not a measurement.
{"material": "GaN/In₀.₃₇₅Ga₀.₆₂₅N on ZnO(0001)", "family": "junctions of wurtzite nitrides and oxides", "design": {"substrate": "ZnO", "face": "0001", "first": "GaN", "second": "In0.375Ga0.625N"}, "junction": "GaN/In₀.₃₇₅Ga₀.₆₂₅N on ZnO(0001)", "substrate": "ZnO", "face": "0001", "method": "VASP. Each layer is strained to the substrate's lattice and relaxed in r²SCAN+rVV10. Its band edges are HSE06's, plus the shift that spin–orbit coupling gives the valence edge in r²SCAN. A superlattice of the two, relaxed in r²SCAN, lines them up. An alloy's conduction edge is the centre of its lowest unfolded valley.", "check_against_measurements": {"summary": "Against ten measured wurtzite junctions, all with GaN or ZnO as one side, changes in the barrier for holes were worse than predicting none. That comes from ScAlN on GaN, which missed a second-hand value (Jin et al., 2020, as quoted by Lonergan et al., 2026) by 0.79 eV. Our DFT code gives the same barrier within 0.01, and the cause is unchecked. Scandium was left out of these rules after that was seen. The other nine missed by 0.07 on average, where their measured barriers average only 0.11 and none is over 0.25, so they miss the bar too. Of four barriers for electrons, two came out at about half the measured value, and one at over twice it. Larger barriers are unchecked, and the gaps weren't scored.", "properties": {"barrier for electrons": {"bar": "missed, with only four measured junctions against the six needed, which were 0.18 eV off on barriers that average 0.33", "least_change_taken_as_resolved": "0.35 eV"}, "barrier for holes": {"bar": "missed, with an error in a change of 0.25 eV, or 0.09 without one junction with scandium, where predicting no change has 0.17 and the bar is half of that", "least_change_taken_as_resolved": "0.35 eV"}}, "failed": {"barrier for holes, counting one junction with scandium, which was then left out of the family": "an error in a change of 0.25 eV, against a bar of 0.09 and 0.17 for predicting no change"}}, "limits": "The atoms are at rest and the interfaces abrupt. Each layer is taken as coherent and uniform, whether or not it could be grown so. This method's gaps are mostly too small, by up to about 0.3 eV in cubic III–V compounds, 0.5 in cubic II–VI ones and 0.9 in ZnO, so it can close a narrow gap that is really open. On this polar face the layers' polarisation gives them fields. The barriers are the steps at the interfaces, without those. An alloy's small cell can split its top valence bands without any strain, which lifts its valence edge. The small cell also mixes the valleys, so the conduction edge can lie 0.3 eV above the cell's lowest level, and is then uncertain by about 0.1. The line-up is the mean over two cuts of the alloy's cell, of which the first is shown.", "definition": "A barrier is the step in energy that a carrier meets in passing from the first layer into the second, as the mean of the superlattice's two interfaces. For electrons it is the second layer's conduction edge less the first's, and for holes the first layer's valence edge less the second's.", "barriers_eV": {"HSE06": {"electrons": -0.867, "holes": -0.299}, "HSE06 with spin–orbit coupling": {"electrons": -0.867, "holes": -0.298}}, "alignment_as_calculated": "of type I, with both carriers in the second layer, though its smaller barrier is near enough to zero for the method's error to change the type", "fields_along_0001_in_the_superlattices_layers_MV_per_cm": [3.0, -3.9], "first_layer": {"material": "GaN", "cell": "four atoms", "unstrained_a_by_Vegards_law_A": 3.182, "mean_strain_in_plane_percent": 1.45, "strain_along_growth_axis_percent": -0.68, "mean_tensile_stress_in_plane_GPa": 6.2, "mean_bond_lengths_A": {"Ga–N": 1.961}, "band_gap_eV": {"HSE06": 3.035, "HSE06 with spin–orbit coupling": 3.036}, "HSE06_valleys_above_conduction_edge_eV": {"Γ": [0.0], "U": [2.31, 2.31, 2.31], "M": [3.06, 3.06, 3.06], "K": [3.4]}, "r2SCAN_splitting_of_top_two_valence_bands_eV": 0.08, "structure_before_relaxing": {"cell_A": [[3.228, 0.0, 0.0], [-1.614, 2.796, 0.0], [0.0, 0.0, 5.137]], "symbols": ["Ga", "N", "Ga", "N"], "positions_A": [[0.0, 1.864, 1.284], [0.0, 1.864, 3.21], [1.614, 0.932, 3.852], [1.614, 0.932, 0.642]]}, "structure_after_relaxing": {"cell_A": [[3.228, 0.0, 0.0], [-1.614, 2.796, 0.0], [0.0, 0.0, 5.146]], "symbols": ["Ga", "N", "Ga", "N"], "positions_A": [[0.0, 1.864, 1.273], [0.0, 1.864, 3.229], [1.614, 0.932, 3.846], [1.614, 0.932, 0.657]]}}, "second_layer": {"material": "In0.375Ga0.625N", "cell": "one special quasirandom structure of 32 atoms", "unstrained_a_by_Vegards_law_A": 3.317, "mean_strain_in_plane_percent": -2.68, "strain_along_growth_axis_percent": 1.9, "mean_tensile_stress_in_plane_GPa": -10.2, "mean_bond_lengths_A": {"Ga–N": 1.951, "In–N": 2.101}, "band_gap_eV": {"HSE06": 1.869, "HSE06 with spin–orbit coupling": 1.871}, "HSE06_valleys_above_conduction_edge_eV": {"Γ": [0.0], "U": [2.71, 2.71, 2.69], "K": [3.63], "M": [3.87, 3.9, 3.89]}, "r2SCAN_splitting_of_top_two_valence_bands_by_strain_and_the_cells_low_symmetry_eV": 0.016, "structure_before_relaxing": {"cell_A": [[6.456, 0.0, 0.0], [-3.228, 5.591, 0.0], [0.0, 0.0, 10.939]], "symbols": ["In", "N", "Ga", "N", "Ga", "N", "In", "N", "Ga", "N", "In", "N", "Ga", "N", "Ga", "N", "Ga", "N", "Ga", "N", "Ga", "N", "In", "N", "Ga", "N", "Ga", "N", "In", "N", "In", "N"], "positions_A": [[0.0, 1.864, 1.367], [0.0, 1.864, 3.418], [1.614, 0.932, 4.102], [1.614, 0.932, 0.684], [0.0, 1.864, 6.837], [0.0, 1.864, 8.888], [1.614, 0.932, 9.572], [1.614, 0.932, 6.153], [-1.614, 4.659, 1.367], [-1.614, 4.659, 3.418], [0.0, 3.727, 4.102], [0.0, 3.727, 0.684], [-1.614, 4.659, 6.837], [-1.614, 4.659, 8.888], [0.0, 3.727, 9.572], [0.0, 3.727, 6.153], [3.228, 1.864, 1.367], [3.228, 1.864, 3.418], [4.842, 0.932, 4.102], [4.842, 0.932, 0.684], [3.228, 1.864, 6.837], [3.228, 1.864, 8.888], [4.842, 0.932, 9.572], [4.842, 0.932, 6.153], [1.614, 4.659, 1.367], [1.614, 4.659, 3.418], [3.228, 3.727, 4.102], [3.228, 3.727, 0.684], [1.614, 4.659, 6.837], [1.614, 4.659, 8.888], [3.228, 3.727, 9.572], [3.228, 3.727, 6.153]]}, "structure_after_relaxing": {"cell_A": [[6.456, 0.0, 0.0], [-3.228, 5.591, 0.0], [0.0, 0.0, 10.967]], "symbols": ["In", "N", "Ga", "N", "Ga", "N", "In", "N", "Ga", "N", "In", "N", "Ga", "N", "Ga", "N", "Ga", "N", "Ga", "N", "Ga", "N", "In", "N", "Ga", "N", "Ga", "N", "In", "N", "In", "N"], "positions_A": [[0.009, 1.88, 1.447], [0.012, 1.755, 3.546], [1.612, 0.909, 4.166], [1.721, 0.889, 0.742], [-0.009, 1.86, 6.822], [-0.011, 1.965, 8.787], [1.635, 0.935, 9.57], [1.611, 0.912, 6.147], [-1.606, 4.676, 1.415], [-1.695, 4.725, 3.362], [-0.01, 3.75, 4.162], [-0.021, 3.836, 0.617], [-1.618, 4.638, 6.827], [-1.549, 4.596, 8.773], [-0.028, 3.73, 9.566], [-0.078, 3.678, 6.247], [3.215, 1.846, 1.514], [3.218, 1.851, 3.478], [4.845, 0.925, 4.127], [4.729, 0.897, 0.8], [3.244, 1.873, 6.72], [3.231, 1.888, 8.637], [4.81, 0.967, 9.643], [4.854, 1.015, 6.075], [1.59, 4.666, 1.411], [1.697, 4.713, 3.376], [3.242, 3.74, 4.065], [3.225, 3.709, 0.874], [1.654, 4.654, 6.883], [1.538, 4.6, 8.978], [3.255, 3.691, 9.698], [3.331, 3.688, 6.023]]}}, "superlattice_before_relaxing": {"cell_A": [[6.456, 0.0, 0.0], [-3.228, 5.591, 0.0], [0.0, 0.0, 31.887]], "symbols": ["Ga", "N", "Ga", "N", "Ga", "N", "Ga", "N", "Ga", "N", "Ga", "N", "Ga", "N", "Ga", "N", "Ga", "N", "Ga", "N", "Ga", "N", "Ga", "N", "Ga", "N", "Ga", "N", "Ga", "N", "Ga", "N", "Ga", "N", "Ga", "N", "Ga", "N", "Ga", "N", "Ga", "N", "Ga", "N", "Ga", "N", "Ga", "N", "In", "N", "Ga", "N", "Ga", "N", "In", "N", "Ga", "N", "In", "N", "Ga", "N", "Ga", "N", "Ga", "N", "Ga", "N", "Ga", "N", "In", "N", "Ga", "N", "Ga", "N", "In", "N", "In", "N", "In", "N", "Ga", "N", "Ga", "N", "In", "N", "Ga", "N", "Ga", "N", "Ga", "N", "Ga", "N"], "positions_A": [[-0.0, 1.864, 1.273], [0.0, 1.864, 3.229], [1.614, 0.932, 3.846], [1.614, 0.932, 0.657], [-0.0, 1.864, 6.419], [0.0, 1.864, 8.375], [1.614, 0.932, 8.992], [1.614, 0.932, 5.802], [-0.0, 1.864, 11.564], [0.0, 1.864, 13.521], [1.614, 0.932, 14.137], [1.614, 0.932, 10.948], [-1.614, 4.659, 1.273], [-1.614, 4.659, 3.229], [-0.0, 3.727, 3.846], [-0.0, 3.727, 0.657], [-1.614, 4.659, 6.419], [-1.614, 4.659, 8.375], [-0.0, 3.727, 8.992], [-0.0, 3.727, 5.802], [-1.614, 4.659, 11.564], [-1.614, 4.659, 13.521], [-0.0, 3.727, 14.137], [-0.0, 3.727, 10.948], [3.228, 1.864, 1.273], [3.228, 1.864, 3.229], [4.842, 0.932, 3.846], [4.842, 0.932, 0.657], [3.228, 1.864, 6.419], [3.228, 1.864, 8.375], [4.842, 0.932, 8.992], [4.842, 0.932, 5.802], [3.228, 1.864, 11.564], [3.228, 1.864, 13.521], [4.842, 0.932, 14.137], [4.842, 0.932, 10.948], [1.614, 4.659, 1.273], [1.614, 4.659, 3.229], [3.228, 3.727, 3.846], [3.228, 3.727, 0.657], [1.614, 4.659, 6.419], [1.614, 4.659, 8.375], [3.228, 3.727, 8.992], [3.228, 3.727, 5.802], [1.614, 4.659, 11.564], [1.614, 4.659, 13.521], [3.228, 3.727, 14.137], [3.228, 3.727, 10.948], [0.009, 1.88, 16.884], [0.012, 1.755, 18.982], [1.612, 0.909, 19.603], [1.721, 0.889, 16.179], [-0.009, 1.86, 22.258], [-0.011, 1.965, 24.224], [1.635, 0.935, 25.006], [1.611, 0.912, 21.584], [-1.606, 4.676, 16.852], [-1.695, 4.725, 18.799], [-0.01, 3.75, 19.599], [-0.021, 3.836, 16.054], [-1.618, 4.638, 22.264], [-1.549, 4.596, 24.21], [-0.028, 3.73, 25.003], [-0.078, 3.678, 21.684], [3.215, 1.846, 16.951], [3.218, 1.851, 18.915], [4.845, 0.925, 19.564], [4.729, 0.897, 16.237], [3.244, 1.873, 22.157], [3.231, 1.888, 24.074], [4.81, 0.967, 25.08], [4.854, 1.015, 21.512], [1.59, 4.666, 16.848], [1.697, 4.713, 18.813], [3.242, 3.74, 19.501], [3.225, 3.709, 16.311], [1.654, 4.654, 22.32], [1.538, 4.6, 24.415], [3.255, 3.691, 25.135], [3.331, 3.688, 21.46], [0.009, 1.88, 27.85], [0.012, 1.755, 29.949], [1.612, 0.909, 30.569], [1.721, 0.889, 27.146], [-1.606, 4.676, 27.819], [-1.695, 4.725, 29.765], [-0.01, 3.75, 30.565], [-0.021, 3.836, 27.021], [3.215, 1.846, 27.917], [3.218, 1.851, 29.882], [4.845, 0.925, 30.53], [4.729, 0.897, 27.204], [1.59, 4.666, 27.815], [1.697, 4.713, 29.78], [3.242, 3.74, 30.468], [3.225, 3.709, 27.277]]}, "superlattice_after_relaxing": {"cell_A": [[6.456, 0.0, 0.0], [-3.228, 5.591, 0.0], [0.0, 0.0, 31.887]], "symbols": ["Ga", "N", "Ga", "N", "Ga", "N", "Ga", "N", "Ga", "N", "Ga", "N", "Ga", "N", "Ga", "N", "Ga", "N", "Ga", "N", "Ga", "N", "Ga", "N", "Ga", "N", "Ga", "N", "Ga", "N", "Ga", "N", "Ga", "N", "Ga", "N", "Ga", "N", "Ga", "N", "Ga", "N", "Ga", "N", "Ga", "N", "Ga", "N", "In", "N", "Ga", "N", "Ga", "N", "In", "N", "Ga", "N", "In", "N", "Ga", "N", "Ga", "N", "Ga", "N", "Ga", "N", "Ga", "N", "In", "N", "Ga", "N", "Ga", "N", "In", "N", "In", "N", "In", "N", "Ga", "N", "Ga", "N", "In", "N", "Ga", "N", "Ga", "N", "Ga", "N", "Ga", "N"], "positions_A": [[-0.012, 1.832, 1.278], [-0.009, 1.844, 3.233], [1.607, 0.927, 3.864], [1.608, 0.913, 0.617], [-0.004, 1.862, 6.444], [-0.001, 1.862, 8.399], [1.611, 0.93, 9.032], [1.612, 0.929, 5.818], [0.003, 1.866, 11.632], [0.006, 1.869, 13.6], [1.642, 0.929, 14.187], [1.614, 0.933, 10.989], [-1.646, 4.656, 1.296], [-1.636, 4.656, 3.245], [-0.009, 3.718, 3.843], [-0.012, 3.723, 0.793], [-1.615, 4.655, 6.445], [-1.613, 4.658, 8.4], [-0.0, 3.725, 9.032], [-0.005, 3.722, 5.806], [-1.613, 4.657, 11.614], [-1.614, 4.657, 13.566], [0.007, 3.753, 14.206], [0.004, 3.726, 10.989], [3.217, 1.86, 1.245], [3.219, 1.86, 3.213], [4.831, 0.927, 3.865], [4.824, 0.912, 0.613], [3.224, 1.858, 6.453], [3.227, 1.86, 8.406], [4.844, 0.93, 9.031], [4.835, 0.929, 5.819], [3.233, 1.869, 11.603], [3.236, 1.876, 13.552], [4.828, 0.928, 14.194], [4.849, 0.933, 10.988], [1.622, 4.657, 1.295], [1.617, 4.656, 3.244], [3.219, 3.717, 3.876], [3.216, 3.726, 0.579], [1.606, 4.655, 6.445], [1.611, 4.658, 8.4], [3.228, 3.727, 9.024], [3.223, 3.72, 5.826], [1.621, 4.658, 11.614], [1.627, 4.658, 13.567], [3.235, 3.725, 14.216], [3.231, 3.73, 10.975], [0.016, 1.853, 16.839], [0.024, 1.762, 18.947], [1.628, 0.921, 19.55], [1.73, 0.888, 16.121], [-0.001, 1.869, 22.219], [-0.007, 1.97, 24.201], [1.634, 0.937, 24.99], [1.621, 0.92, 21.549], [-1.609, 4.683, 16.814], [-1.694, 4.735, 18.765], [0.005, 3.763, 19.537], [0.013, 3.845, 16.159], [-1.609, 4.645, 22.226], [-1.545, 4.602, 24.187], [-0.026, 3.734, 24.977], [-0.071, 3.686, 21.639], [3.237, 1.855, 16.849], [3.237, 1.861, 18.847], [4.857, 0.939, 19.528], [4.75, 0.887, 16.132], [3.249, 1.877, 22.132], [3.23, 1.889, 24.059], [4.815, 0.97, 25.054], [4.859, 1.024, 21.487], [1.635, 4.68, 16.825], [1.726, 4.728, 18.791], [3.257, 3.741, 19.47], [3.239, 3.722, 16.189], [1.658, 4.658, 22.284], [1.539, 4.604, 24.391], [3.258, 3.696, 25.108], [3.339, 3.69, 21.438], [-0.006, 1.881, 27.842], [-0.014, 1.758, 29.955], [1.602, 0.911, 30.534], [1.708, 0.889, 27.147], [-1.619, 4.67, 27.808], [-1.714, 4.714, 29.771], [-0.016, 3.755, 30.568], [-0.031, 3.835, 27.012], [3.208, 1.849, 27.899], [3.209, 1.856, 29.876], [4.822, 0.909, 30.525], [4.72, 0.898, 27.188], [1.58, 4.665, 27.791], [1.68, 4.709, 29.762], [3.211, 3.741, 30.471], [3.216, 3.709, 27.261]]}, "run_times": ["r²SCAN+rVV10 relaxation of a strained layer in VASP, 2 runs (4 to 32 atoms): 114 to 2,495 s each on 16 vCPUs (AMD EPYC).", "r²SCAN and HSE06 levels of a strained layer in VASP, 2 runs (4 to 32 atoms): 253 to 3,570 s each on 16 vCPUs (AMD EPYC).", "r²SCAN levels of a strained layer, without and with spin–orbit coupling, in VASP, 2 runs (4 to 32 atoms): 70 to 1,061 s each on 16 vCPUs (AMD EPYC, Intel Xeon).", "r²SCAN relaxation of the superlattice in VASP, 2 runs (96 atoms): 2,043 to 2,949 s each on 60 vCPUs (AMD EPYC, Intel Xeon)."]}